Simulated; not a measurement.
{"formula": "Ba2CaB6O12", "space_group": "R-3", "property": "band gap under pressure", "method": {"name": "r²SCAN, from cells of slightly less and more volume with the shape and atoms relaxed, at 0 K", "program": "dft", "known_error": "In our tests of r²SCAN on nine mostly stiff crystals without moments, the gap's dE/d ln V was on average 1.0 eV from the measured one and its dE/dP 7 meV per GPa, though a soft crystal's error per GPa can be many times that."}, "notes": ["The remaining notes are on the crystal's structure and ground state.", "The gap in r²SCAN is typically 20 to 30% too narrow, by our tests."], "structure": {"cell": {"a": 7.174, "c": 17.607}, "sites": [["Ba", "6c", 0, 0, 0.2084], ["Ca", "3a", 0, 0, 0], ["B", "18f", 0.0463, 0.218, 0.5839], ["O", "18f", 0.0008, 0.2499, 0.9131], ["O", "18f", 0.0443, 0.2104, 0.4142]], "relaxed_in": "r²SCAN", "starting_structure": "a measured one from the Crystallography Open Database"}, "values": {"gap_slope_with_pressure_meV_per_GPa": 103, "gap_slope_with_log_volume_eV": -4.9, "least_direct_gap_slope_with_log_volume_eV": -5.65, "hydrostatic_bulk_modulus_GPa": 47.7}, "ground_state": {"method": "r²SCAN", "program": "dft", "energy_above_hull_meV_per_atom": 0, "band_gap_eV": 5.71, "magnetic_order": "none"}, "notes_on_the_results": {"notes": ["With 2% less and more volume (steps of 0.02 in ln V), and the shape and atoms relaxed, the pressure changes by +1.00 and −0.91 GPa, which is a bulk modulus of 47.7 GPa. Each 1% of volume changes a by 0.12% and c by 0.75%.", "The r²SCAN gap changes by +101 meV when squeezed and by −95 meV when stretched, so dE/d ln V is −4.90 eV and dE/dP is 102.9 meV per GPa.", "The least direct gap changes by +110 meV when squeezed and by −116 meV when stretched, so its dE/d ln V is −5.65 eV and its dE/dP is 118.6 meV per GPa."]}, "run_times": {"this_property": ["r²SCAN relaxation in a fixed cell, 5 runs (21 atoms, 162 k-points): from 13 s (3 steps) to 50 s (5 steps) on 16 vCPUs (AMD EPYC), summing to 2.7 min.", "r²SCAN single point with band energies, 3 runs (21 atoms, 50 k-points, bands at 16 k-points): 7 s each on 4 vCPUs (AMD EPYC), summing to 21 s.", "Together these used 44 vCPU-minutes."]}}